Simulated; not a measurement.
{"material": "amorphous Si₇₇C₁₅H₈ at 2.190 g/cm³", "nominal_atomic_percent": {"C": 15.0, "H": 8.0, "Si": 77.0}, "how_its_cells_were_made": "Learned potentials (NEPs) cooled 6 melts of about 106 atoms (starting temperature 2900 to 3400 K) at 6.8 to 430 K/ps, at the stated density. Of several coolings of each, the amorphous one of lowest energy was annealed by the learned potential PET-MAD. The amorphous ones were 1 from NEP89 and 5 from the NEP fitted to PBEsol. VASP, in r²SCAN+rVV10 without spin, then relaxed each glass's atoms at 0 K. Springs hindered gas molecules from forming while it was hot. The density is an input. So fast a quench leaves far more dangling bonds than a real film has, and the composition may really crystallise or unmix.", "cell": "Number 4 of 6. One cell's values scatter about the glass's.", "atoms_in_the_cell": {"C": 16, "H": 8, "Si": 82}, "structure": {"method": "A learned potential's quench, last relaxed in r²SCAN+rVV10 by our DFT code.", "cubic_cell_side_angstrom": 12.381, "positions_angstrom": {"C": [[9.68, 7.68, 5.64], [12.18, 3.52, 0.47], [8.66, 8.6, 5.51], [10.65, 5.38, 2.55], [11.15, 7.83, 2.89], [8.55, 11.89, 5.47], [9.46, 2.43, 2.46], [8.94, 10.32, 2.72], [10.68, 3.48, 0.13], [11.3, 4.97, 3.88], [9.37, 1.38, 1.59], [10.99, 10.05, 4.54], [10.79, 6.7, 2.1], [12.01, 1.81, 5.37], [9.42, 2.36, 3.96], [11.42, 0.59, 5.23]], "H": [[11.06, 5.71, 4.66], [0.01, 5.05, 3.78], [10.5, 4.14, 11.65], [2.22, 7.27, 3.65], [0.38, 3.13, 12.01], [11.94, 2.56, 3.06], [0.11, 4.57, 0.56], [8.5, 2.81, 4.36]], "Si": [[9.1, 2.25, 7.94], [7.32, 9.49, 12.03], [6.84, 5.94, 6.5], [3.23, 2.21, 5.52], [0.72, 9.2, 8.0], [6.5, 5.27, 8.79], [4.67, 6.96, 11.77], [6.11, 0.73, 11.99], [9.73, 1.88, 12.16], [8.81, 10.73, 10.63], [11.63, 6.09, 10.4], [10.76, 2.1, 9.53], [2.87, 6.61, 2.46], [12.0, 11.2, 5.58], [9.74, 0.58, 4.44], [2.36, 4.28, 2.73], [10.33, 4.07, 6.84], [6.97, 8.31, 6.29], [4.16, 1.98, 12.21], [2.42, 11.47, 2.96], [3.61, 1.08, 3.49], [7.34, 11.14, 8.87], [5.58, 9.99, 5.36], [1.54, 9.05, 11.46], [3.01, 6.78, 8.58], [5.06, 9.21, 11.06], [7.74, 7.0, 9.8], [1.04, 0.27, 1.42], [8.9, 12.14, 7.32], [2.33, 0.55, 11.83], [3.22, 10.86, 10.8], [5.89, 11.83, 1.53], [11.58, 9.25, 11.87], [9.28, 6.21, 6.78], [7.35, 4.1, 1.03], [2.63, 10.67, 8.45], [5.46, 12.1, 9.99], [3.0, 8.13, 0.68], [11.03, 10.86, 7.88], [9.11, 10.23, 4.65], [3.31, 4.51, 5.0], [1.48, 0.63, 8.44], [5.63, 5.01, 4.53], [0.37, 4.25, 7.38], [7.2, 3.01, 9.21], [11.83, 0.05, 9.37], [4.39, 5.45, 9.91], [7.29, 10.03, 1.94], [2.01, 5.97, 6.54], [7.55, 2.54, 11.57], [0.57, 2.66, 1.98], [4.02, 2.88, 1.97], [8.14, 7.3, 12.09], [1.83, 10.45, 5.1], [10.58, 12.21, 11.35], [4.86, 0.88, 6.62], [6.66, 12.13, 5.27], [11.53, 11.26, 1.01], [10.53, 7.16, 0.2], [11.29, 8.18, 4.73], [1.09, 2.09, 6.54], [5.24, 1.73, 8.81], [3.73, 11.09, 6.41], [10.78, 9.61, 2.68], [10.44, 9.29, 9.66], [3.89, 3.16, 10.16], [5.52, 9.06, 3.19], [9.93, 7.03, 8.98], [9.69, 4.12, 1.6], [10.87, 3.29, 4.76], [6.14, 3.25, 2.91], [6.75, 8.84, 8.53], [1.03, 8.16, 5.85], [1.77, 2.22, 10.13], [6.37, 6.24, 0.86], [4.02, 10.16, 1.76], [5.93, 0.9, 3.38], [9.69, 12.06, 2.31], [1.07, 7.56, 9.71], [0.01, 3.82, 9.67], [5.26, 6.72, 2.92], [4.38, 8.78, 8.8]]}}, "density": {"method": "It's an input.", "g_per_cm3": 2.19}, "pressure": {"method": "The static pressure at that density, in r²SCAN+rVV10 by our DFT code.", "known_error": "It was within 1.5 GPa of VASP's in 19 films. It depends on the quench, and isn't a prediction of a deposited film's stress.", "gpa": -3.0}, "thermal_conductivity": {"method": "Calculated by the harmonic theory of Allen and Feldman, in r²SCAN+rVV10 without spin, by our plane-wave PAW DFT code. That relaxed the cell's atoms again at its volume, to 0.003 eV/Å, and found its force constants by perturbation theory, at 500 eV and the k-point (¼, ¼, ¼). They were interpolated to 4×4×4 wavevectors. The long-ranged forces of the Born charges are left out in this cell, where the filled and empty levels at that k-point, which may be a defect's, lie within 0.5 eV, and the levels there are smeared by 0.05 eV. A mode's diffusivity sums its couplings to the others by the heat flux, and we gave that sum's delta function a Gaussian's standard deviation of 1.1 meV, which is four spacings of the lower half of the modes. The modes have Bose–Einstein statistics, and the structure is frozen at every temperature. Anharmonicity, the long free paths of sound waves, any electrons' heat and a film's interfaces are left out.", "known_error": "It failed its check, and can read far too low. For 17 films of silicon nitride, silicon and carbon at room temperature, it gave a median 0.7 of the measured value, and 0.4 to 1.0 for eight in ten. It told them apart no better than one constant does. Hydrogenated silicon came out at a third of the measured value, and a bulk diamond-like carbon at under a tenth. Three carbon films read 0.8 to 1.5 at room temperature, and 0.4 to 0.9 at 100 K.", "cautions": ["Some of these results are doubtful; see the notes after them."], "at_300_k_w_per_m_k": 0.719, "along_x_y_and_z_at_300_k_w_per_m_k": [0.626, 0.848, 0.682], "by_temperature_w_per_m_k": {"100 K": 0.43, "150 K": 0.566, "200 K": 0.644, "250 K": 0.69, "300 K": 0.719, "400 K": 0.751, "500 K": 0.767, "600 K": 0.776}, "notes_on_the_results": {"cautions": ["In this cell, halving or doubling the Gaussian changes the value at 300 K by 11%.", "In this cell, halving or doubling the Gaussian changes the value at 100 K by 18%."]}}, "run_times": ["r²SCAN+rVV10 relaxation, perturbation theory and Allen–Feldman sums in our DFT code (106 atoms): 1,871 s on 16 vCPUs (AMD EPYC)."]}